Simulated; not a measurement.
{"formula": "Sr6Si2ON", "space_group": "Fm-3m", "property": "electric field gradients and quadrupole couplings", "method": {"name": "r²SCAN+rVV10", "program": "dft", "known_error": "In our tests on 74 crystals, 83 quadrupole couplings of various elements lay typically 10% from the measured ones, and within 25% four times in five, though small ones can be far off."}, "notes": ["The gradients are for atoms at rest. Vzz is the tensor's principal value of largest size. A coupling is the size of eQVzz/h, for the isotope's tabulated quadrupole moment Q (Stone, IAEA, INDC(NDS)-0833, 2021)."], "structure": {"cell": {"a": 10.127}, "sites": [["Sr", "24e", 0.2514, 0, 0], ["Si", "8c", 0.25, 0.25, 0.25], ["O", "4a", 0, 0, 0], ["N", "4b", 0.5, 0.5, 0.5]], "relaxed_in": "r²SCAN+rVV10", "starting_structure": "a calculated one from the Alexandria database"}, "values": {"sites": {"Sr": {"Vzz_1e21_V_per_m2": -15.0, "asymmetry": 0.0, "Vzz_axis": "along ⟨100⟩ (along its bonds to N and O)", "isotope": "87Sr", "quadrupole_coupling_size_MHz": 111, "highest_NQR_line_MHz": 18.4}, "Si": {"Vzz_1e21_V_per_m2": 0.0}, "O": {"Vzz_1e21_V_per_m2": 0.0}, "N": {"Vzz_1e21_V_per_m2": 0.0}}}, "ground_state": {"method": "r²SCAN+rVV10", "program": "dft", "energy_above_hull_meV_per_atom": 64, "magnetic_order": "none"}, "notes_on_the_results": {"notes": ["Among the atoms of Sr, Vzz lies along 3 different directions."]}, "run_times": {"this_property": ["r²SCAN+rVV10 single point with electric field gradients (10 atoms, 12×12×12 k-mesh): 9 s on 16 vCPUs (AMD EPYC).", "r²SCAN+rVV10 single point with electric field gradients (10 atoms, 9×9×9 k-mesh): 15 s on 4 vCPUs (AMD EPYC).", "Together these used 3.4 vCPU-minutes."]}}